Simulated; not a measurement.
{"formula": "ErCoSi2", "space_group": "Cmcm", "property": "vacancy", "of": {"defect": "Co vacancy", "charge": 0}, "method": {"name": "r²SCAN supercell, relaxed in a fixed cell", "program": "our DFT code", "known_error": "In 25 pure metals the vacancy's energy was 0.3 eV from the measured one on average and up to 1.1 eV off; no alloy or metallic compound was checked, and of magnetic compounds only two oxides, whose O vacancies were 0.3 and 0.9 eV too high."}, "notes": ["It is in a supercell of 72 atoms that repeats every 10.0 Å.", "The 4f electrons of Er are held in the core, so their moments are left out, and their number can't change beside a vacancy.", "In the compound the chemical potential of Co is at most its element's, and wherever it is lower, the vacancy costs less by as much.", "The remaining notes are on the crystal's structure and ground state.", "Er is calculated as trivalent, with its 4f electrons held in the core, so their moment and levels are left out. Its PAW file is pslibrary's, regenerated with an added f projector that was set by agreement with VASP.", "r²SCAN puts the magnetic metals Cr, Fe and Co too low in energy beside many of their compounds, so one that has been made can seem unstable, most of all where that element is among its competing phases."], "values": {"formation_energy_with_its_atom_put_in_its_element_eV": 1.15, "the_same_with_no_atom_moved_eV": 1.41, "element_as": "ferromagnetic fcc Co (space group Fm-3m, lower in r²SCAN than its usual form)", "change_of_net_moment_without_4f_moments_muB": 0.0}, "structure": {"cell": {"a": 3.967, "b": 16.171, "c": 3.924}, "sites": [["Er", "4c", 0, 0.109, 0.25], ["Co", "4c", 0, 0.3218, 0.25], ["Si", "4c", 0, 0.4574, 0.25], ["Si", "4c", 0, 0.7501, 0.25]], "relaxed_in": "r²SCAN", "starting_structure": "a calculated one from the Materials Project"}, "ground_state": {"method": "r²SCAN", "program": "our DFT code", "energy_above_hull_meV_per_atom": 2, "magnetic_order_without_4f_moments": "none"}, "notes_on_the_results": {"notes": ["Relaxing moves the nearest atoms: 5 Si by between 0.05 Å inwards and 0.13 Å outwards.", "A learned potential (PET-OMat) gave DFT its first guess, and found no other low minimum by pushing the atoms around this vacancy."]}, "run_times": {"this_property": ["The learned potential PET-OMat, relaxations of a supercell with a vacancy (71 atoms, 1 defect position): 29 s on 16 vCPUs (Intel Xeon).", "Our DFT code, r²SCAN relaxation in a fixed cell, 2 runs (16 k-points): 37 s (72 atoms, 4 steps) and 52 s (71 atoms, 5 steps) on 16 vCPUs (AMD EPYC).", "Our DFT code, r²SCAN single point, 5 runs: from 10 s (8 atoms, 1,152 k-points) to 2.1 min (71 atoms, 128 k-points) on 16 vCPUs (AMD EPYC), summing to 4.4 min.", "Our DFT code, r²SCAN single point (8 atoms, 144 k-points): 11 s on 4 vCPUs (AMD EPYC).", "Together these used 1.7 vCPU-hours.", "Its runs, timed or not, include those on the perfect crystal, but not any shared ones behind its element's energy."]}}